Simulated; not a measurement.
{"formula": "NiB", "space_group": "Pnma", "property": "plasma frequency and Fermi velocity", "method": {"name": "r²SCAN", "program": "The DFT code and BoltzTraP2 26.3.1", "known_error": "In our tests on 28 metals, its plasma frequencies missed the measured ones by 13% in the median and were mostly too high, most of all in the magnets Fe and FeSn, at 1.7 and 2.6 times the measured."}, "notes": ["BoltzTraP2 interpolated the bands from 507 irreducible k-points. The sums over the Fermi surface are at 300 K, without spin–orbit coupling. The plasma frequency is Drude's, unscreened. All electrons are taken to have one mean free path λ, which isn't calculated. Correlations that make electrons heavier are left out."], "caution": "The crystal's structure or ground state is in some doubt; see the notes after the results.", "values": {"plasma_frequency_eV": 4.65, "rms_fermi_velocity_1e5_m_per_s": 4.25, "resistivity_times_mean_free_path_1e-16_ohm_m2": 10.1, "lowest_plasma_frequency_eV": 4.14, "highest_plasma_frequency_eV": 5.36, "resistivity_times_mean_free_path_along_best_axis_1e-16_ohm_m2": 7.42, "resistivity_times_mean_free_path_along_worst_axis_1e-16_ohm_m2": 13.1}, "structure": {"cell": {"a": 5.458, "b": 2.955, "c": 3.93}, "sites": [["Ni", "4c", 0.1793, 0.25, 0.1171], ["B", "4c", 0.0342, 0.25, 0.6165]], "relaxed_in": "r²SCAN", "starting_structure": "a calculated one from the Alexandria database"}, "ground_state": {"method": "r²SCAN", "program": "dft", "energy_above_hull_meV_per_atom": 10, "magnetic_order": "none"}, "notes_on_the_results": {"notes": ["The plasma frequency is 5.36 eV along c, 4.36 along b and 4.14 along a, with a root mean square of 4.65. On their own k-mesh, these sums have 0.36 states per eV and atom at the Fermi level.", "The resistivity times λ is 7.42 × 10⁻¹⁶ Ω m² along c, 11.6 along b and 13.1 along a, with a harmonic mean of 10.1.", "The remaining notes are on the crystal's structure and ground state.", "Another structure of this formula, a measured one (COD 9008947) in space group Cmcm, lies 8 meV per atom below the crystal."]}, "run_times": {"this_property": ["r²SCAN single point with band energies, 2 runs (8 atoms, 630 k-points): 13 s (bands at 192 k-points) and 17 s (bands at 320 k-points) on 4 vCPUs (AMD EPYC).", "r²SCAN single point with band energies (8 atoms, 630 k-points, bands at 507 k-points): 7 s on 16 vCPUs (AMD EPYC).", "BoltzTraP2, band interpolation and Boltzmann transport, 2 runs (8 atoms, 4 bands): 4 s (192 irreducible k-points) and 6 s (507 irreducible k-points) on 4 vCPUs (AMD EPYC).", "Together these used 4.5 vCPU-minutes."]}}